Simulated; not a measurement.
{"formula": "Fe2P5O15", "space_group": "Pc", "property": "orbital make-up of the electronic states", "method": {"name": "r²SCAN+U (U = 2.5 eV on Fe), with Löwdin's projections of the states", "program": "our DFT code", "known_error": "In our tests on eleven compounds of Cr to Ni, VASP's U, which acts on other orbitals than our DFT code's, gave the d states 1 to 9 points more of the valence edge, in one made the lowest empty state another band's, and moved the d states' centre up by up to 0.4 eV and the anion's p down by up to 0.6 in the five where those were compared, while another choice of orbitals often changes a share by 10 to 60% of itself."}, "notes": ["Our DFT code projects the states on free atoms' orbitals, made orthogonal by Löwdin's method, and our own script averages over energy, so counts and shares are approximate.", "A shell's centre is the mean energy of the middle 80% of its filled states, over all its element's atoms, and its marks are the means around their 10% and 90% points. Its count includes its share of the bonds, so a formally empty shell has one too.", "Energies are from the valence-band top, and states are counted down to −12 eV. A shell may have gaps between its marks, so its centre is a mean and needn't be a level. Weight in a distant band can pull a mark far out, and the centre too.", "The U lowers the filled states of the shell that it acts on and raises the empty ones, so these figures depend on its size.", "The shares of the highest filled and the lowest empty state are means over any states that are degenerate with them. Those within 0.3 eV can differ, since a flatter band nearby can outweigh that state.", "The rest of the states lies in shells that aren't named, such as most elements' outer s, or in no orbital, as between the atoms. Most metals' empty p shells aren't projected on, so their neighbours' counts and shares take in part of that weight.", "The remaining notes are on the crystal's structure and ground state.", "In our tests on oxides, the gap in r²SCAN with a U missed measured ones by 0.5 eV on average, and was about as often too wide as too narrow.", "r²SCAN+U can choose the wrong magnetic order, or give one to a crystal that really has none."], "caution": "Some of these results are doubtful; see the notes after them.", "structure": {"cell": {"a": 5.257, "b": 8.056, "c": 13.409, "beta": 106.85}, "sites": [["Fe", "2a", 0, 0.2091, 0], ["Fe", "2a", 0.1402, 0.2146, 0.4382], ["P", "2a", 0.0694, 0.4339, 0.2231], ["P", "2a", 0.4262, 0.3196, 0.8608], ["P", "2a", 0.5779, 0.0249, 0.3244], ["P", "2a", 0.563, -0.008, 0.6069], ["P", "2a", 0.7194, 0.3261, 0.5777], ["O", "2a", 0.133, 0.3284, 0.1436], ["O", "2a", 0.2184, 0.2873, 0.9129], ["O", "2a", 0.3062, 0.4363, 0.7615], ["O", "2a", 0.2756, 0.0311, 0.5511], ["O", "2a", 0.4013, 0.1275, 0.3678], ["O", "2a", 0.4585, 0.1536, 0.7963], ["O", "2a", 0.4355, 0.3602, 0.5194], ["O", "2a", 0.5693, 0.0947, 0.213], ["O", "2a", 0.6949, 0.3773, 0.919], ["O", "2a", 0.7256, 0.1587, 0.644], ["O", "2a", 0.7045, 0.1134, 0.0509], ["O", "2a", 0.8119, 0.4537, 0.6702], ["O", "2a", 0.8685, 0.0194, 0.3856], ["O", "2a", 0.9178, 0.3097, 0.5186], ["O", "2a", 1.0065, 0.3567, 0.3153]], "relaxed_in": "r²SCAN+U (U = 2.5 eV on Fe)", "starting_structure": "a calculated one from the Materials Project"}, "values": {"filled_shells": {"Fe 3d": {"electrons_per_atom": 5.8, "centre_eV": -5.52, "lower_mark_eV": -9.3, "upper_mark_eV": -1.2}, "P 3p": {"electrons_per_atom": 1.0, "centre_eV": -7.45, "lower_mark_eV": -10.5, "upper_mark_eV": -3.9}, "O 2p": {"electrons_per_atom": 4.8, "centre_eV": -5.11, "lower_mark_eV": -8.7, "upper_mark_eV": -2.7}}, "shares_within_0.3_eV_of_the_valence_band_top_percent": {"Fe 3d": 92, "O 2p": 6, "P 3p": 1, "the rest": 1}, "shares_within_0.3_eV_of_the_conduction_band_bottom_percent": {"Fe 3d": 90, "O 2p": 8, "P 3p": 1, "the rest": 1}, "shares_of_the_highest_filled_state_percent": {"Fe 3d": 92, "O 2p": 6, "P 3p": 1, "the rest": 1}, "shares_of_the_lowest_empty_state_percent": {"Fe 3d": 93, "O 2p": 4, "P 3p": 1, "the rest": 1}, "other_spins_edge_below_the_valence_band_top_eV": 1.71, "other_spins_edge_above_the_conduction_band_bottom_eV": 3.15, "top_and_bottom_have_opposite_spins": true}, "ground_state": {"method": "r²SCAN+U", "program": "our DFT code", "energy_above_hull_meV_per_atom": 28, "magnetic_order": "ferrimagnetic", "kind_of_order_is_decided_in_this_method": false}, "notes_on_the_results": {"notes": ["What a shell has below the lowest energy that is counted, as in the 2s bands of N, O and F, is left out, so its count can be short. That limit may run through a band here, so the marks and centres of P 3p may depend on it.", "The remaining notes are on the crystal's structure and ground state.", "The crystal's relaxation moved far from the starting structure.", "The magnetic order is undecided, since the lowest states are too close to rank with confidence.", "The electrons with a U may settle in several states, and this is the lowest that a search found in this cell."]}, "run_times": {"this_property": ["Our DFT code, r²SCAN+U single point with density of states (44 atoms, 72 k-points, 385-point k-mesh for the density of states, spin-polarised): 14 min on 16 vCPUs (AMD EPYC)."]}}